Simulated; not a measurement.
{"formula": "ScTi2Ni9", "space_group": "P4/mmm", "property": "Bader charges", "method": {"name": "r²SCAN, with Bader's analysis of the density", "program": "our DFT code", "known_error": "In our tests on over 100 crystals, our DFT code's and VASP's mean charges of an element differed by 0.01 e in the median, and by about 0.3 e at most, in perchlorates, where our DFT code's match a calculation with all the electrons."}, "notes": ["Sites are numbered by element in the order of the structure's list, and are given only where an element's atoms differ by 0.05 e or more.", "A Bader charge is not an oxidation state: in a salt it's usually smaller, and in an alloy it also counts how the atoms share the space.", "Our own script averages the atoms' charges, and gives any maximum of the density on a bond between two like atoms of a non-metal or metalloid to those atoms.", "Electrons between the atoms, as in an electride, count as an atom's unless the density has a maximum there."], "structure": {"cell": {"a": 3.602, "c": 10.812}, "sites": [["Sc", "1a", 0, 0, 0], ["Ti", "2g", 0, 0, 0.3347], ["Ni", "1c", 0.5, 0.5, 0], ["Ni", "2e", 0, 0.5, 0.5], ["Ni", "2h", 0.5, 0.5, 0.3376], ["Ni", "4i", 0, 0.5, 0.1755]], "relaxed_in": "r²SCAN", "starting_structure": "a calculated one from the Alexandria database"}, "values": {"mean_charges_e": {"Sc": 1.5, "Ti": 1.45, "Ni": -0.49}, "charges_of_unlike_sites_e": {"Ni1": -0.54, "Ni2": -0.48, "Ni3": -0.46, "Ni4": -0.5}, "mean_basin_volumes_Å3": {"Sc": 9.2, "Ti": 8.8, "Ni": 12.6}}, "ground_state": {"method": "r²SCAN", "program": "our DFT code", "energy_above_hull_meV_per_atom": 8, "magnetic_order": "none"}, "run_times": {"this_property": ["Our DFT code, r²SCAN single point with Bader charges (12 atoms, 588 k-points): 52 s on 4 vCPUs (AMD EPYC)."]}}